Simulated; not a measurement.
{"formula": "Rb3Ce2BiSe6", "space_group": "C2/m", "property": "band gap", "method": {"name": "HSE06, without phonons or spin–orbit coupling", "program": "dft", "known_error": "We have no test on such magnets, and in our tests on 44 magnetic insulators of 3d metals HSE06 missed the measured gap by 0.7 eV on average."}, "notes": ["HSE06's band edges were sought on its k-mesh, at points where the ground state's bands lie at or near their edges, and where its own levels pointed to a narrower gap. So a place that symmetry doesn't fix is usually taken from those bands, and is only rough.", "Spin–orbit coupling, which is left out, splits a partly filled f shell, and may change this gap markedly.", "Coordinates of k are in the reciprocal axes of the conventional cell.", "The remaining notes are on the crystal's structure and ground state.", "r²SCAN leaves the 4f electron of trivalent Ce at the Fermi level, which can make an insulator a metal. A partly filled 4f shell has several states in r²SCAN, and a calculation can end in one that is up to 0.1 eV per atom above the lowest.", "r²SCAN+rVV10 can choose the wrong magnetic order, or give one to a crystal that really has none."], "structure": {"cell": {"a": 7.554, "b": 13.077, "c": 8.283, "beta": 107.67}, "sites": [["Rb", "2a", 0, 0, 0], ["Rb", "4g", 0, 0.3339, 0], ["Ce", "4h", 0, 0.1667, 0.5], ["Bi", "2d", 0, 0.5, 0.5], ["Se", "4i", 0.2364, 0, 0.7037], ["Se", "8j", 0.2335, 0.3343, 0.7039]], "relaxed_in": "r²SCAN+rVV10", "starting_structure": "a calculated one from the Alexandria database"}, "values": {"band_gap_eV": 3.41, "gap_type": "indirect", "valence_top_at": "near k = (0, 0.67, 0.33)", "conduction_bottom_at": "zone-boundary point k = (0, 1, 0)", "least_direct_gap_eV": 3.54, "least_direct_gap_at": "near k = (0, 0.67, 0)", "band_gap_with_spin_orbit_eV": null}, "ground_state": {"method": "r²SCAN+rVV10", "program": "dft", "energy_above_hull_meV_per_atom": 0, "band_gap_eV": 1.07, "band_gap_with_spin_orbit_eV": 0.81, "magnetic_order": "antiferromagnetic"}, "notes_on_the_results": {"notes": ["HSE06 with spin–orbit coupling isn't set up here for magnets. The change that the coupling makes in r²SCAN+rVV10 would leave a gap of 3.15 eV, but what it does to this partly filled shell there needn't hold in HSE06."]}, "run_times": {"this_property": ["HSE06 single point with band energies (12 atoms, 3×3×3 k-mesh, bands at 5 k-points, spin-polarised): 7.0 min on 16 vCPUs (AMD EPYC)."]}}